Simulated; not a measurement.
{"formula": "LaNiIrO6", "space_group": "P312", "property": "effective masses", "method": {"name": "r²SCAN+U without spin–orbit coupling or phonons, as the bare bands' conductivity masses, averaged over each edge's carriers at 300 K", "program": "The DFT code and BoltzTraP2 26.3.1"}, "notes": ["A carrier's mass is the harmonic mean over directions.", "The distance to the next band is the least at one k-point, among the states within 0.1 eV of the edge.", "The masses are averaged over magnetic domains.", "Spin–orbit coupling on its heavy atoms can change the masses markedly.", "The moments are held in their order, which a real crystal may have lost at 300 K. Another order, even of nearly the same energy, can halve or double a heavy mass.", "These masses can depend strongly on the U, and with the same U two codes differed by a quarter in one of our tests. Real carriers in such a crystal may hop as small polarons, which are left out.", "The remaining notes are on the crystal's structure and ground state.", "With spin–orbit coupling a gap in r²SCAN+U is usually too narrow, so it needn't be nearer the real one than the gap without.", "The magnetic orders were compared without spin–orbit coupling, which is strong on Ir, and can change which is lowest.", "r²SCAN+U can choose the wrong magnetic order, or give one to a crystal that really has none."], "caution": "Some of these results are doubtful; see the notes after them.", "structure": {"cell": {"a": 5.102, "c": 5.193}, "sites": [["La", "1a", 0, 0, 0], ["Ni", "1d", "1/3", "2/3", 0.5], ["Ir", "1f", "2/3", "1/3", 0.5], ["O", "6l", 0.3718, 0.0044, 0.7056]], "relaxed_in": "r²SCAN+U (U = 2.4 eV on Ni)", "starting_structure": "a calculated one from the Alexandria database"}, "values": {"electron_mass_mₑ": 2.2, "electron_masses_by_direction_mₑ": {"in the ab plane": 2.7, "along c": 1.7}, "electron_density_of_states_mass_mₑ": 2.9, "effective_density_of_conduction_states_at_300_K_per_cm3": 1.2e+20, "distance_to_the_next_conduction_band_of_its_spin_eV": 0.14, "hole_mass_mₑ": 10, "hole_masses_by_direction_mₑ": {"in the ab plane": 10, "along c": 10}, "hole_density_of_states_mass_mₑ": 10, "effective_density_of_valence_states_at_300_K_per_cm3": 8e+20, "distance_to_the_next_valence_band_of_its_spin_eV": 0.01}, "ground_state": {"method": "r²SCAN+U", "program": "dft", "energy_above_hull_meV_per_atom": 42, "magnetic_order": "antiferromagnetic", "kind_of_order_is_decided_in_this_method": false}, "notes_on_the_results": {"notes": ["The gap of these bands, 0.63 eV, is well under HSE06's, 1.69, but HSE06 can overstate the gaps of such compounds, so either may be the nearer.", "The magnetic cell is twice as large as the crystal's primitive cell. That folds the bands, so the next band can be the same one, brought from another wavevector.", "The remaining notes are on the crystal's structure and ground state.", "The magnetic order is undecided, since the states that were compared may fill their orbitals differently.", "In its magnetic order, a distortion strains the crystal by up to 1.6% and shifts atoms by up to 0.06 Å, which is averaged out in the structure that is given.", "The crystal has moments on Ir, which has no U, and in our tests on such compounds the gap in r²SCAN+U was typically a third of HSE06's."], "on_the_method": {"known_error": "We have no test on magnets or on bands as narrow as its holes', whose masses depend strongly on the functional and the U, and whose real carriers often hop as small polarons."}}, "run_times": {"this_property": ["r²SCAN+U single point with band energies, 5 runs (18 atoms, 256 k-points, spin-polarised): from 42 s (bands at 73 k-points) to 84 s (bands at 320 k-points) on 16 vCPUs (AMD EPYC), summing to 5.4 min.", "BoltzTraP2, band interpolation and Boltzmann transport (18 atoms, 14 bands, 486 irreducible k-points): 9 s on 4 vCPUs (AMD EPYC).", "Together these used 87 vCPU-minutes."]}}